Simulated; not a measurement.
{"formula": "Nb6SnSb", "space_group": "Amm2", "property": "Mössbauer parameters", "of": {"nucleus": "119Sn"}, "method": {"name": "r²SCAN", "program": "dft", "known_error": "In our tests its isomer shifts missed 27 measured ones by 0.12 mm/s on average, and its splittings were typically a quarter off, and too large for tin(II)."}, "notes": ["The parameters are for atoms at rest. Velocities are for the γ ray of 23.87 keV. The splitting has the sign of eQVzz, for the excited level's tabulated quadrupole moment Q of −132 mb (Stone, IAEA, INDC(NDS)-0833, 2021).", "The isomer shift is against CaSnO₃ or SnO₂, from the density at the nucleus by a straight line that is fitted to the measured shifts of 27 sites. How well it ranks similar crystals hasn't been tested.", "Spin–orbit coupling is left out, which can move the gradients at and beside Sn and Sb. In our tests it moved some heavy elements' by next to nothing, and Bi's in Bi₂Se₃ by over half."], "structure": {"cell": {"a": 4.849, "b": 6.272, "c": 9.849}, "sites": [["Nb", "2a", 0, 0, 0], ["Nb", "2b", 0.5, 0, 0.2696], ["Nb", "4d", 0, 0.245, 0.2321], ["Nb", "4e", 0.5, 0.2455, 0.0366], ["Sn", "2a", 0, 0, 0.48], ["Sb", "2b", 0.5, 0, 0.7881]], "relaxed_in": "r²SCAN", "starting_structure": "a calculated one from the Alexandria database"}, "values": {"sites": {"Sn": {"isomer_shift_mm_per_s": 1.44, "quadrupole_splitting_mm_per_s": -0.15, "Vzz_1e21_V_per_m2": 1.65, "asymmetry": 0.72, "Vzz_axis": "along b (towards a neighbouring Nb)"}}}, "ground_state": {"method": "r²SCAN", "program": "dft", "energy_above_hull_meV_per_atom": 89, "magnetic_order": "none"}, "notes_on_the_results": {"notes": ["By Löwdin's projections, Sn's valence shell holds 1.21 s and 3.07 p electrons, of which the p orbital along the axis of Vzz holds 1.02 electrons, and the two across it 1.03 each on average. These counts move charge from anions to cations, so they compare only between sites with like neighbours, and to about 0.03 electron. In our tests an imbalance of under 0.2 electron followed the gradient poorly. In a few test crystals an s electron was worth about +3.6 mm/s of shift, and a p electron −0.4.", "The remaining notes are on the crystal's structure and ground state.", "The crystal lies 89 meV per atom above another structure of this formula, one from OQMD in space group Pm-3."]}, "run_times": {"this_property": ["r²SCAN single point with electric field gradients, 2 runs (8 atoms): 25 s (1,280 k-points) and 46 s (2,592 k-points) on 16 vCPUs (Intel Xeon).", "r²SCAN single point (8 atoms, 576 k-points): 56 s on 4 vCPUs (Intel Xeon).", "Together these used 23 vCPU-minutes."]}}